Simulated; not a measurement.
{"formula": "Rb2Li2ZrS4", "space_group": "C2/m", "property": "effective masses", "method": {"name": "r²SCAN without spin–orbit coupling or phonons, as the bare bands' conductivity masses, averaged over each edge's carriers at 300 K", "program": "The DFT code and BoltzTraP2 26.3.1", "known_error": "In our tests against HSE06 with spin–orbit coupling, r²SCAN's mean masses were 8% off for the electrons of 12 semiconductors and 13% off for the holes of nine, which were mostly too light."}, "notes": ["A carrier's mass is the harmonic mean over directions.", "The distance to the next band is the least at one k-point, among the states within 0.1 eV of the edge.", "Values are capped at 50 mₑ. A heavier mass is only rough, and the interpolation's noise can make it far too light.", "The remaining notes are on the crystal's structure and ground state.", "The gap in r²SCAN is typically 20 to 30% too narrow, by our tests."], "values": {"electron_mass_mₑ": 0.68, "electron_masses_by_direction_mₑ": {"along b": 0.31, "along c": 0.88, "normal to the bc plane": "over 50"}, "electron_density_of_states_mass_mₑ": 1.8, "effective_density_of_conduction_states_at_300_K_per_cm3": 5.9e+19, "conduction_bottom_at": "Γ", "distance_to_the_next_conduction_band_eV": 1.21, "hole_mass_mₑ": 1.0, "hole_masses_by_direction_mₑ": {"along b": 0.45, "along a": 1.4, "normal to the ab plane": "over 50"}, "hole_density_of_states_mass_mₑ": 2.3, "effective_density_of_valence_states_at_300_K_per_cm3": 8.5e+19, "valence_top_at": "Γ", "distance_to_the_next_valence_band_eV": 0.02}, "structure": {"cell": {"a": 14.549, "b": 3.932, "c": 7.628, "beta": 109.23}, "sites": [["Rb", "4i", 0.1378, 0, 0.561], ["Li", "4i", 0.3201, 0, 0.0164], ["Zr", "2a", 0, 0, 0], ["S", "4i", 0.1867, 0, 0.1575], ["S", "4i", 0.4845, 0, 0.2184]], "relaxed_in": "r²SCAN", "starting_structure": "a calculated one from the Alexandria database"}, "ground_state": {"method": "r²SCAN", "program": "dft", "energy_above_hull_meV_per_atom": 6, "magnetic_order": "none"}, "notes_on_the_results": {"notes": ["Electrons, whose edge lies at Γ: 0.31 mₑ along b, 0.88 along c and 180 normal to the bc plane, with a harmonic mean of 0.68. Their density-of-states mass, with all bands and valleys, is 1.76 mₑ. At the edge's own wavevector, the next band lies 1.31 eV higher. Among the states within 0.1 eV of the edge, that vertical distance falls to about 1.21 eV.", "Holes, whose edge lies at Γ: 0.45 mₑ along b, 1.40 along a and 57 normal to the ab plane, with a harmonic mean of 1.01. Their density-of-states mass, with all bands and valleys, is 2.26 mₑ. At the edge's own wavevector, the next band lies 0.10 eV lower. Among the states within 0.1 eV of the edge, that vertical distance falls to about 0.02 eV."]}, "run_times": {"this_property": ["r²SCAN single point with band energies (9 atoms, 60 k-points, bands at 86 k-points): 22 s on 4 vCPUs (Intel Xeon).", "r²SCAN single point with band energies, 4 runs (9 atoms, 60 k-points): from 8 s (bands at 278 k-points) to 13 s (bands at 320 k-points) on 16 vCPUs, summing to 47 s.", "BoltzTraP2, band interpolation and Boltzmann transport (9 atoms, 4 bands, 599 irreducible k-points): 6 s on 4 vCPUs (AMD EPYC).", "Together these used 14 vCPU-minutes."]}}